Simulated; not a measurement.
{"formula": "Ba5SnTe6", "space_group": "C2/m", "property": "refractive index and optical absorption", "method": {"name": "r²SCAN+rVV10 by independent particles, moved to HSE06's gap, without excitons, local fields, phonons or spin–orbit coupling", "program": "dft", "known_error": "In our tests on 54 crystals with direct gaps over 1.2 eV, it missed the refractive index measured below the gap by 3% on average, while Abbe numbers were about a quarter too high, and absorption near the edge was often only half the measured."}, "notes": ["If p, d or f levels of Te form a band edge, spin–orbit coupling mixes them, which can brighten a weak or forbidden transition, though not one that parity forbids.", "The onsets share the error of HSE06's gap. In our tests on 150 semiconductors to which it gave 1 to 4 eV, HSE06 missed the measured gap by 0.3 eV on average, and was up to about 1 eV too narrow in ionic ones.", "Coordinates of k are in the reciprocal axes of the conventional cell.", "The remaining notes are on the crystal's structure and ground state.", "The gap in r²SCAN+rVV10 is typically 20 to 30% too narrow, by our tests.", "With spin–orbit coupling a gap in r²SCAN+rVV10 is usually too narrow, so it needn't be nearer the real one than the gap without."], "caution": "Some of these results are doubtful; see the notes after them.", "structure": {"cell": {"a": 8.472, "b": 14.67, "c": 8.472, "beta": 109.51}, "sites": [["Ba", "2a", 0, 0, 0], ["Ba", "4g", 0, 0.3315, 0], ["Ba", "4h", 0, 0.1661, 0.5], ["Sn", "2d", 0, 0.5, 0.5], ["Te", "4i", 0.2618, 0, 0.7429], ["Te", "8j", 0.2403, 0.34, 0.7414]], "relaxed_in": "r²SCAN+rVV10", "starting_structure": "a calculated one from the Alexandria database"}, "values": {"refractive_index_at_long_wavelengths": 2.57, "electronic_permittivity": 6.6, "refractive_index_at_589_nm": 2.87, "refractive_index_at_589_nm_by_polarisation": {"along b": 2.87, "at 30° from a": 2.87, "at 11° from c": 2.88}, "birefringence_at_long_wavelengths": 0.006, "birefringence_at_589_nm": 0.014, "abbe_number": null, "onset_of_direct_absorption_at_1_per_μm_eV": 2.6, "onset_above_band_gap_eV": 0.3, "onset_of_direct_absorption_at_10_per_μm_eV": 3.07, "direct_absorption_at_589_nm_per_μm": 0, "efficiency_of_an_ideal_solar_cell_0.5_μm_thick_by_direct_absorption_percent": 9.1}, "ground_state": {"method": "r²SCAN+rVV10", "program": "dft", "energy_above_hull_meV_per_atom": 37, "magnetic_order": "none"}, "notes_on_the_results": {"notes": ["Every transition is moved up by 0.36 eV, which makes the least direct gap 2.52 eV, as in HSE06. The band gap in HSE06 is 2.30 eV, and without phonons nothing is absorbed between the two.", "The transition across r²SCAN+rVV10's least direct gap, at the zone-boundary point k = (0.5, 0.5, −0.5), is forbidden or nearly so: its Kane energy 2|p|²/m is under 0.01 eV. The first transition at that point whose mean Kane energy is 1 eV or more lies 0.31 eV higher.", "The polarisations' onsets lie close together: their spread, from where one reaches 1 per μm to where all do, is 0.04 eV.", "Up to 10 eV, the mean ε₂, smoothed, has peaks of 14 at 4.0 eV and 6.7 at 6.1 eV.", "The mean index rises by 0.3617 from 656 to 486 nm, for an Abbe number of 5.2, which doesn't count, since the crystal absorbs at or near those wavelengths.", "Sunlight (AM1.5G) offers 9.0 mA/cm² above the band gap of 2.30 eV, of which a film 500 nm thick on a mirror, with no reflection at its front, absorbs 5.0 by direct transitions. With only the radiative loss of a perfect absorber with that gap, a film's efficiency would be 9.1%.", "Spin–orbit coupling, which is left out, narrows the least direct gap by 0.10 eV, and may move the onsets by as much."]}, "run_times": {"this_property": ["HSE06 single point with band energies, 2 runs (12 atoms, 3×3×3 k-mesh): 32 s (bands at 1 k-point) and 38 s (bands at 6 k-points) on 16 vCPUs (AMD EPYC).", "r²SCAN+rVV10 single point with independent-particle optics, 2 runs (12 atoms, 32 k-points): 56 s (1 k-point for the optics, 52 empty bands) and 13 min (108 empty bands) on 4 vCPUs (AMD EPYC).", "Together these used 75 vCPU-minutes."]}}